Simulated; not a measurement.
{"formula": "Lu2O2S", "space_group": "P-3m1", "property": "electric field gradients and quadrupole couplings", "method": {"name": "r²SCAN", "program": "dft", "known_error": "In our tests on 74 crystals, 83 quadrupole couplings of various elements lay typically 10% from the measured ones, and within 25% four times in five, though small ones can be far off."}, "notes": ["The gradients are for atoms at rest. Vzz is the tensor's principal value of largest size. A coupling is the size of eQVzz/h, for the isotope's tabulated quadrupole moment Q (Stone, IAEA, INDC(NDS)-0833, 2021).", "Spin–orbit coupling is left out, which can move the gradients at and beside Lu. In our tests it moved some heavy elements' by next to nothing, and Bi's in Bi₂Se₃ by over half.", "The remaining notes are on the crystal's structure and ground state.", "The gap in r²SCAN is typically 20 to 30% too narrow, by our tests."], "structure": {"cell": {"a": 3.699, "c": 6.479}, "sites": [["Lu", "2d", "1/3", "2/3", 0.283], ["O", "2d", "1/3", "2/3", 0.6294], ["S", "1a", 0, 0, 0]], "relaxed_in": "r²SCAN", "starting_structure": "a calculated one from the Materials Project"}, "values": {"sites": {"Lu": {"Vzz_1e21_V_per_m2": 3.26, "asymmetry": 0.0, "isotope": "175Lu", "quadrupole_coupling_size_MHz": 275, "highest_NQR_line_MHz": 59.0}, "O": {"Vzz_1e21_V_per_m2": -1.71, "asymmetry": 0.0, "Vzz_axis": "along c (towards a neighbouring Lu)", "isotope": "17O", "quadrupole_coupling_size_MHz": 1.06, "highest_NQR_line_MHz": 0.318}, "S": {"Vzz_1e21_V_per_m2": 1.91, "asymmetry": 0.0, "isotope": "33S", "quadrupole_coupling_size_MHz": 3.21, "highest_NQR_line_MHz": 1.6}}}, "ground_state": {"method": "r²SCAN", "program": "dft", "energy_above_hull_meV_per_atom": 0, "magnetic_order": "none"}, "notes_on_the_results": {"notes": ["By Löwdin's projections, O's p orbital along the axis of Vzz holds 1.68 electrons, and the two across it 1.65 each on average. These counts move charge from anions to cations, so they compare only between sites with like neighbours, and to about 0.03 electron. In our tests an imbalance of under 0.2 electron followed the gradient poorly."]}, "run_times": {"this_property": ["r²SCAN single point with electric field gradients (5 atoms, 576 k-points): 8 s on 4 vCPUs (AMD EPYC).", "r²SCAN single point (5 atoms, 576 k-points): 8 s on 4 vCPUs (AMD EPYC).", "Together these used 64 vCPU-seconds."]}}